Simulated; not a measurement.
{"property": "capture of carriers at a defect's level", "host": "monoclinic HfO₂", "formula": "HfO2", "space_group": "P2_1/c", "defect": "Nb on a site of Hf next to a vacancy of O", "symbol": "Nb_Hf–v_O", "level": "(-1/-2)", "lies_on": "site 1 of O's 2 kinds (4 Hf at a mean 2.20 Å in the crystal)", "series": ["Capture at the levels of Nb_Hf–v_O in monoclinic HfO₂", "Capture at the (-1/-2) level of Nb_Hf in monoclinic HfO₂, alone and with a neighbouring defect", "Capture at the (-1/-2) level of v_O in monoclinic HfO₂, alone and with a neighbouring defect"], "method": "Every value is calculated by DFT, and not measured, in our plane-wave PAW DFT code. Each is under its method's name: the screened hybrid HSE06; DD-r²SCAN, which is r²SCAN with a share of 1/ε∞ = 0.22 of unscreened exact exchange; the middle-range hybrid HISS; or plain r²SCAN, whose gap is too narrow. The cell has 144 sites, on r²SCAN's lattice, with one mean-value k-point and smooth cutoffs centred on 510 eV (HSE06 and HISS) and 540 eV (DD-r²SCAN and r²SCAN). Each charge's start came from a search of many sites, shapes and spins in r²SCAN and HSE06, on an earlier build. HSE06 relaxed those starts. To find two states that a downhill path joins, one charge's structure is then given the other charge and relaxed. Each method relaxed both states at those spins, and followed each along the line through the minima, with closed shells kept unpolarised. Lower electronic states were searched for at both minima's structures, and not at the other points. The points take a looser SCF tolerance than the default, which moved a test's energy by under 0.2 meV. Where the carrier leaves its orbital on the defect, the difference of the two curves is extended as a straight line. Levels have Kumagai and Oba's correction (Phys. Rev. B 89, 195205), and count from that method's own band edges. The ions beyond the cell are added, as a second vibration that a point charge displaces, to the relaxation energies, Huang–Rhys factors, light, barriers and cross-sections. Cross-sections follow Alkauskas, Yan and Van de Walle (Phys. Rev. B 90, 075202), on each method's anharmonic curves. All take HSE06's electron–phonon coupling with the bands within 26 meV of the edge, uncorrected for the cell's charge, and a point charge's Sommerfeld factor at HSE06's harmonic mean mass. That analysis is by our own code. There is no spin–orbit coupling, dispersion term, vibrational entropy or narrowing of the gap by vibrations.", "lab_check": {"result": "This kind missed most of the marks that were set before it was compared with measurements. Only its levels passed. The figures are HSE06's, mostly for Si, Ge and GaN, and no gate oxide or silicon nitride was checked.", "levels": "Passed in HSE06 and DD-r²SCAN, and missed in the other two. 55 of 57 were found, and missed by 0.13 eV on average (10% of the gap), and by up to 0.67. DD-r²SCAN's missed by 0.13, HISS's by 0.18 and r²SCAN's by 0.28. Differences within a host missed by 0.14 eV, which is 90% of their mean size, though those over 0.2 eV had the right sign in 93% of pairs. The only three in oxides (Ga₂O₃ and ZnO) were all about 0.4 eV too shallow (34 to 71% of their depth). HSE06's gaps of GaN and AlN are 8% too narrow, and the other hybrids' 5 to 16% too wide. Oxides' gaps may be further off.", "relaxation_energies": "Missed. 20 were too large by 0.17 eV on average (53% of the measured mean), as an offset and not a factor, and the other hybrids' were larger still. In GaN about 0.07 eV of that comes from how the measured ones are defined. Changes within a host were good to 28%, and those over 0.1 eV had the right sign in 96% of pairs. Ten phonon energies were 37% too low, largely as they leave out the ions beyond the cell.", "light": "Missed. All 16 energies were too low, by 0.45 eV on average (17%; DD-r²SCAN's missed by 12% and HISS's by 11%) and by up to 1.3 in ZnO, though changes over 0.2 eV within a host all had the right sign. Ten widths in GaN were within 11% on average, but their order was unreliable.", "cross_sections": "Missed badly. 30 of 44 got a value. The 16 that release under three times their relaxation energy were off by a median factor of 10, and by up to 10⁵. The other 14 were off by a median factor of about 6,000, and by up to 10¹⁰ or more, nearly all too low, as were all 7 at attractive centres.", "barriers": "Missed. The cross-sections' own had a value for only 11, which missed by 0.02 eV on average, or as much as their size. Of the 16 classical barriers on the curves, 8 were under 0.1 eV, and the rest were 0.12 to 2.3 eV. So a high barrier or a small cross-section here doesn't show that the real capture is slow."}, "known_error": "A random sample, of 69 levels of 25 defects, was repeated in HSE06 in a cell about twice as large, at one k-point. In gaps over 2 eV the levels moved by 0.3% of the gap on average, the relaxation energies by 1.5% of their mean and the barriers by 5% of theirs. In narrower gaps those were 1.3%, 7% and 27%, the last mostly in a few cases. Cross-sections typically moved under twofold, but at worst by over 10⁵ (in Ge). By the later, fuller set of those repeats, about one in nine distances between the minima, and one in seven Huang–Rhys factors, moved by 10% or more. Searching 26 crossings in all coordinates changed their barriers by about 20% of their mean, and lowered 5 by over 0.1 eV. In a small cell, VASP's HSE06 repeated 172 sums of the two relaxation energies to 0.3% of their mean in the wider gaps, and to 0.5% in the narrower. In one more it ended in another electronic state, and was 55% higher. A barrier that rests on an extended curve is rough. Searching 61 defects again, with three times the random moves, found a lower state at 7 of their 183 stable charges (4%).", "definitions": "Q is the mass-weighted distance along the straight line from the higher charge's minimum (x = 0) to the lower's (x = 1). A charge's relaxation energy is its energy at the other's structure above its own minimum. Its phonon energy is from the cell's curvature along Q about that minimum, and its Huang–Rhys factor counts the phonons in its relaxation. A barrier on the curves is the least classical energy at which the two states meet, with the carrier at its band's edge. Tunnelling or a crossing off the line can make a real activation energy far lower, and a repulsive centre's field adds to it. Marcus's is (released − λ)²/4λ, for the mean relaxation energy λ, where the two are within twofold. A capture is inverted if it releases more than the final charge's relaxation energy. Light's energies are vertical ones, between the level and that band's edge. They're given where they lie in the gap and both charges keep the carrier on the defect, and don't show that it glows. A width is at half height, for a Gaussian. It takes one vibration along the line for all those in the cell, and so is narrower than they would give wherever soft and stiff ones both take part. A cross-section is for direct capture by many phonons alone, into one final structure, and is the coefficient over √(3kT/m), with the density-of-states mass. It leaves out capture through excited or hydrogen-like states, other vibrations, Auger capture and light, so a real one can be far larger. The carrier is taken to be in its band, though many oxides trap holes by themselves. A host's atom between the sites, with an empty site beside it, has sometimes just swung aside by about 1 Å, with its bonds whole. A small v is a vacancy.", "notes_with_values_in_HSE06_unless_they_name_another_method": ["In this host HSE06 traps a hole with no defect, about 0.11 eV from its band's edge. So a defect binds one only by as much as its level is deeper than that."], "band_gap_eV": {"HSE06": 5.72, "DD-r²SCAN": 6.58, "HISS": 6.58, "r²SCAN": 4.59}, "level_above_valence_band_eV": {"HSE06": 5.4, "DD-r²SCAN": 5.98, "HISS": 6.23, "r²SCAN": 4.51}, "distance_between_the_minima_u½Å": {"HSE06": 2.4, "DD-r²SCAN": 2.43, "HISS": 2.43, "r²SCAN": 2.28}, "longest_move_of_an_atom_Å": {"HSE06": 0.16, "DD-r²SCAN": 0.16, "HISS": 0.16, "r²SCAN": 0.15}, "part_of_each_relaxation_energy_from_ions_beyond_the_cell_eV": 0.28, "states": [{"charge": -1, "net_spin_μB": 2, "structure_in_HSE06": "One Nb lies on a 7-fold site of Hf, with 6 O at 2.12 to 2.26 Å. A 4-fold site of O is empty, 2.00 Å from the Nb.", "relaxation_energy_eV": {"HSE06": 0.84, "DD-r²SCAN": 0.87, "HISS": 0.91, "r²SCAN": 0.76}, "phonon_energy_meV": {"HSE06": 28, "DD-r²SCAN": 28, "HISS": 29, "r²SCAN": 27}, "Huang_Rhys_factor": {"HSE06": 23.0, "DD-r²SCAN": 24.0, "HISS": 25.0, "r²SCAN": 21.0}}, {"charge": -2, "net_spin_μB": 1, "structure_in_HSE06": "One Nb lies 0.32 Å from a 7-fold site of Hf, with 6 O at 2.08 to 2.35 Å. A 4-fold site of O is empty, 1.84 Å from the Nb.", "relaxation_is_a_rough_one_from_an_extended_curve_in": "r²SCAN", "relaxation_energy_eV": {"HSE06": 0.74, "DD-r²SCAN": 0.76, "HISS": 0.79, "r²SCAN": 0.64}, "phonon_energy_meV": {"HSE06": 28, "DD-r²SCAN": 28, "HISS": 29, "r²SCAN": 26}, "Huang_Rhys_factor": {"HSE06": 20.0, "DD-r²SCAN": 21.0, "HISS": 21.0, "r²SCAN": 17.0}}], "electron_capture": {"reaction": "Nb_Hf–v_O(-1) + e⁻ → Nb_Hf–v_O(-2)", "centre": "repulsive", "energy_released_eV": {"HSE06": 0.32, "DD-r²SCAN": 0.6, "HISS": 0.34, "r²SCAN": 0.07}, "barrier_on_the_curves_eV": {"HSE06": 0.07, "DD-r²SCAN": 0.01, "HISS": 0.07}, "Marcus's_barrier_eV": {"HSE06": 0.07, "DD-r²SCAN": 0.01, "HISS": 0.08, "r²SCAN": 0.14}, "absorbed_light_that_frees_the_carrier_eV": {"HSE06": 1.17, "DD-r²SCAN": 1.48, "HISS": 1.25, "r²SCAN": 0.83}, "direct_multiphonon_cross_section_at_300_K_cm²": {"HSE06": 7.6e-18, "DD-r²SCAN": 6.8e-17, "HISS": 5.7e-18, "r²SCAN": 3.5e-19}, "its_range_among_the_hybrids_in_decades": 1.1, "in_HSE06": {"coupling_eV_per_u½Å": 0.024, "coupling_taken_at": "Nb_Hf–v_O(-2)", "Sommerfeld_factor_at_300_K": 0.009, "coefficient_at_300_K_cm³_per_s": 7.1e-11, "cross_section_cm²": {"150 K": 1.1e-18, "450 K": 2e-17}, "its_activation_energy_near_300_K_eV": 0.07}}, "hole_capture": {"reaction": "Nb_Hf–v_O(-2) + h⁺ → Nb_Hf–v_O(-1)", "centre": "attractive", "energy_released_eV": {"HSE06": 5.4, "DD-r²SCAN": 5.98, "HISS": 6.23, "r²SCAN": 4.51}, "barrier_on_the_curves_eV": {"HSE06": "over 2.5", "DD-r²SCAN": "over 2.5", "HISS": "over 2.5", "r²SCAN": "over 2.5"}, "Marcus's_barrier_eV": {"HSE06": "over 2.5", "DD-r²SCAN": "over 2.5", "HISS": "over 2.5", "r²SCAN": "over 2.5"}, "emitted_light_eV": {"HSE06": 4.55, "DD-r²SCAN": 5.1, "HISS": 5.33, "r²SCAN": 3.75}, "its_width_at_0_K_eV": {"HSE06": 0.48, "DD-r²SCAN": 0.48, "HISS": 0.49, "r²SCAN": 0.46}, "doubts_on_the_cross_section": "In HSE06 the capture releases over three times its relaxation energy, where one vibration gives far too little, and other routes usually take over. An attractive centre often captures much faster through its hydrogen-like states.", "direct_multiphonon_cross_section_at_300_K_cm²": {"HSE06": "under 1e-24", "DD-r²SCAN": "under 1e-24", "HISS": "under 1e-24", "r²SCAN": "under 1e-24"}, "in_HSE06": {"coupling_eV_per_u½Å": 0.0067, "coupling_taken_at": "Nb_Hf–v_O(-1)", "Sommerfeld_factor_at_300_K": 30.0}}, "agreement_between_methods": {"the_level_lies": {"in the gap's upper half": "HSE06, DD-r²SCAN, HISS and r²SCAN"}, "the_lower_barrier_on_the_curves_is": {"the electron's": "HSE06, DD-r²SCAN, HISS and r²SCAN"}, "the_electron's_capture_is": {"not inverted": "HSE06, DD-r²SCAN, HISS and r²SCAN"}, "the_hole's_capture_is": {"inverted": "HSE06, DD-r²SCAN, HISS and r²SCAN"}, "range_of_λ_among_the_hybrids_as_percent_of_its_mean": 7}, "atoms_in_HSE06": {"orbital_that_takes_the_carrier": "By Löwdin's projections at x = 0.5 and one k-point, which can make like atoms differ, it has 46% on Nb1 (mostly d), 14% on Hf1 (mostly d), 9% on Hf3 (mostly d) and 8% on Hf2 (mostly d), and 3% on the half of the atoms that is furthest from the defect.", "bonds_and_near_distances_that_change_most_Å_from_-1_to_-2": ["Hf1–Nb1 3.267 → 3.081", "Hf3–Nb1 3.275 → 3.097", "Hf2–Nb1 3.297 → 3.138", "O3–Nb1 2.186 → 2.314", "O6–Nb1 2.256 → 2.355", "Hf1–O10 2.159 → 2.226", "O2–Nb1 2.132 → 2.191", "Hf2–O11 2.056 → 2.110", "O9–Hf3 2.162 → 2.211"], "shortest_distances_between_a_vacancy's_neighbours_Å": ["Hf–Nb 3.27 → 3.08 (3.44 in the perfect crystal)", "Hf–Nb 3.27 → 3.10 (3.41 in the perfect crystal)", "Hf–Nb 3.30 → 3.14 (3.46 in the perfect crystal)", "Hf–Hf 3.44 → 3.39 (3.44 in the perfect crystal)", "Hf–Hf 3.51 → 3.38 (3.56 in the perfect crystal)", "Hf–Hf 3.98 → 3.89 (4.02 in the perfect crystal)"], "columns": "atom | place at x = 0, in Å from the defect's middle | move to x = 1, in Å | moments at x = 0 and 1, in μB | Bader charges likewise", "nearest_atoms": ["Nb1 | 0.72 -0.53 -0.45 | -0.10 0.08 0.10 | 1.47 0.80 | 1.42 1.18", "Hf1 | -1.33 1.97 -0.95 | 0.05 -0.05 0.04 | 0.06 0.01 | 2.51 2.40", "O1 | 1.60 0.10 1.37 | 0.02 -0.01 0.02 | 0.04 0.04 | -1.35 -1.35", "O2 | 2.04 0.94 -1.27 | 0.02 0.00 0.00 | 0.05 0.01 | -1.34 -1.33", "O3 | 2.55 -1.71 -0.21 | 0.02 0.02 -0.01 | 0.03 0.01 | -1.34 -1.33", "Hf2 | -1.79 -1.03 1.63 | 0.03 0.03 -0.02 | 0.04 0.02 | 2.60 2.46", "Hf3 | 0.43 1.57 2.05 | -0.02 0.00 -0.06 | 0.01 -0.02 | 2.57 2.48", "O4 | -0.26 -2.19 0.68 | 0.01 -0.02 -0.01 | 0.04 0.02 | -1.41 -1.40", "O5 | -0.33 0.47 -2.15 | 0.01 0.00 -0.03 | 0.04 0.03 | -1.41 -1.40", "O6 | 0.17 -2.09 -1.98 | -0.02 0.01 0.01 | 0.04 0.02 | -1.40 -1.39", "O7 | -0.27 3.00 0.67 | -0.01 0.07 0.02 | 0.01 -0.01 | -1.43 -1.43", "O8 | -1.14 0.46 2.99 | -0.01 0.02 0.01 | 0.00 0.00 | -1.43 -1.43", "O9 | 1.17 0.91 3.98 | 0.00 -0.01 -0.01 | 0.00 0.00 | -1.36 -1.36", "O10 | -2.10 2.65 -2.85 | 0.01 -0.01 0.00 | 0.00 0.00 | -1.36 -1.36", "O11 | -2.97 -2.54 2.37 | 0.01 -0.03 -0.01 | 0.00 0.00 | -1.36 -1.36"]}, "curves_in_HSE06": {"columns": "x | Q in u½Å | the cell's energy in eV above its own minimum, of Nb_Hf–v_O(-1) | of Nb_Hf–v_O(-2). Brackets mark a point that the curve leaves out, as one charge's electrons are changing their state there or before it, and a dash one that wasn't obtained.", "points": ["-2.27 | -5.43 | 2.584 | –", "-1.65 | -3.94 | 1.392 | –", "-1.06 | -2.55 | 0.593 | –", "-0.51 | -1.21 | 0.136 | (0.738)", "0.00 | 0.00 | 0.000 | 0.456", "0.25 | 0.60 | 0.034 | 0.268", "0.50 | 1.20 | 0.138 | 0.123", "0.75 | 1.80 | 0.312 | 0.032", "1.00 | 2.40 | 0.560 | 0.000", "1.53 | 3.66 | 1.332 | 0.154", "2.03 | 4.86 | 2.409 | 0.620", "2.52 | 6.04 | 3.808 | 1.420", "3.01 | 7.22 | 5.601 | 2.620"]}, "host_crystal": {"primitive_cell_Å": ["5.1136 0.0000 -0.0068", "0.0000 5.1816 0.0000", "-0.8647 0.0000 5.2237"], "supercell_matrix": [[-1, 2, -1], [1, 2, 1], [2, -1, -1]], "nearest_image_Å": 12.4, "means_over_directions_in_r²SCAN": {"optical_permittivity": 4.55, "static_permittivity": 17.6, "mean_longitudinal_optical_phonon_meV": 83}, "masses_of_one_band_and_valley_in_HSE06": {"electron": {"density_of_states": 1.6, "harmonic_mean": 1.3}, "hole": {"density_of_states": 3.1, "harmonic_mean": 2.7}}}, "run_times": ["HSE06 relaxation and search for lower electronic states in our DFT code, 3 runs (143 atoms): 34 to 41 s each on one H200.", "HSE06 in our DFT code: both charges' relaxations, the points of both curves, and the searches for lower electronic states (143 atoms): 305 s on one H200.", "HSE06 relaxation of the perfect supercell, and band edges in the primitive cell, in our DFT code (144 atoms): 19 s on one H200.", "HSE06 electron–phonon couplings with the band edges in our DFT code (143 atoms): 200 s on one H200.", "DD-r²SCAN in our DFT code: both charges' relaxations, the points of both curves, and the searches for lower electronic states (143 atoms): 438 s on one H200.", "DD-r²SCAN relaxation of the perfect supercell, and band edges in the primitive cell, in our DFT code (144 atoms): 17 s on one H200.", "HISS in our DFT code: both charges' relaxations, the points of both curves, and the searches for lower electronic states (143 atoms): 406 s on one H200.", "HISS relaxation of the perfect supercell, and band edges in the primitive cell, in our DFT code (144 atoms): 49 s on one H200.", "r²SCAN in our DFT code: both charges' relaxations, the points of both curves, and the searches for lower electronic states (143 atoms): 809 s on 32 vCPUs (AMD EPYC).", "r²SCAN relaxation of the perfect supercell, and band edges in the primitive cell, in our DFT code (144 atoms): 20 s on 32 vCPUs (AMD EPYC)."]}